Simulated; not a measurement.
{"formula": "C26H32N8O6S2", "space_group": "P-1", "property": "electric field gradients and quadrupole couplings", "method": {"name": "r²SCAN+rVV10", "program": "dft", "known_error": "In our tests on 74 crystals, 83 quadrupole couplings of various elements lay typically 10% from the measured ones, and within 25% four times in five, though small ones can be far off."}, "notes": ["The gradients are for atoms at rest. Vzz is the tensor's principal value of largest size. A coupling is the size of eQVzz/h, for the isotope's tabulated quadrupole moment Q (Stone, IAEA, INDC(NDS)-0833, 2021). A site's number counts its element's sites in the structure's order.", "Our tests had no ²H, and no ¹⁴N in a molecule. Where water or a CH₃, NH₃ or NH₄ group turns, a measured coupling is an average, and can be far smaller.", "The remaining notes are on the crystal's structure and ground state.", "In a crystal of molecules, the gap in r²SCAN+rVV10 was typically 35 to 45% narrower than by G₀W₀ in our tests."], "caution": "Some of these results are doubtful; see the notes after them.", "values": {"sites": {"C1": {"Vzz_1e21_V_per_m2": 1.66, "asymmetry": 0.38}, "C2": {"Vzz_1e21_V_per_m2": 2.11, "asymmetry": 0.12}, "C3": {"Vzz_1e21_V_per_m2": 4.02, "asymmetry": 0.47}, "C4": {"Vzz_1e21_V_per_m2": 3.21, "asymmetry": 0.8}, "C5": {"Vzz_1e21_V_per_m2": 3.29, "asymmetry": 0.24}, "C6": {"Vzz_1e21_V_per_m2": 4.07, "asymmetry": 0.61}, "C7": {"Vzz_1e21_V_per_m2": 2.08, "asymmetry": 0.57}, "C8": {"Vzz_1e21_V_per_m2": 0.8, "asymmetry": 0.05}, "C9": {"Vzz_1e21_V_per_m2": 1.63, "asymmetry": 0.41}, "C10": {"Vzz_1e21_V_per_m2": 1.8, "asymmetry": 0.64}, "C11": {"Vzz_1e21_V_per_m2": 3.12, "asymmetry": 0.19}, "C12": {"Vzz_1e21_V_per_m2": 3.88, "asymmetry": 0.16}, "C13": {"Vzz_1e21_V_per_m2": 4.0, "asymmetry": 0.2}, "H1": {"Vzz_1e21_V_per_m2": 2.88, "asymmetry": 0.05, "isotope": "2H", "quadrupole_coupling_size_MHz": 0.199, "highest_NQR_line_MHz": 0.152}, "H2": {"Vzz_1e21_V_per_m2": 3.51, "asymmetry": 0.2, "isotope": "2H", "quadrupole_coupling_size_MHz": 0.242, "highest_NQR_line_MHz": 0.194}, "H3": {"Vzz_1e21_V_per_m2": 3.26, "asymmetry": 0.2, "isotope": "2H", "quadrupole_coupling_size_MHz": 0.225, "highest_NQR_line_MHz": 0.18}, "H4": {"Vzz_1e21_V_per_m2": 2.89, "asymmetry": 0.1, "isotope": "2H", "quadrupole_coupling_size_MHz": 0.2, "highest_NQR_line_MHz": 0.155}, "H5": {"Vzz_1e21_V_per_m2": 2.88, "asymmetry": 0.08, "isotope": "2H", "quadrupole_coupling_size_MHz": 0.199, "highest_NQR_line_MHz": 0.153}, "H6": {"Vzz_1e21_V_per_m2": 2.71, "asymmetry": 0.04, "isotope": "2H", "quadrupole_coupling_size_MHz": 0.187, "highest_NQR_line_MHz": 0.143}, "H7": {"Vzz_1e21_V_per_m2": 2.74, "asymmetry": 0.02, "isotope": "2H", "quadrupole_coupling_size_MHz": 0.189, "highest_NQR_line_MHz": 0.143}, "H8": {"Vzz_1e21_V_per_m2": 2.73, "asymmetry": 0.03, "isotope": "2H", "quadrupole_coupling_size_MHz": 0.189, "highest_NQR_line_MHz": 0.143}, "H9": {"Vzz_1e21_V_per_m2": 2.58, "asymmetry": 0.07, "isotope": "2H", "quadrupole_coupling_size_MHz": 0.179, "highest_NQR_line_MHz": 0.137}, "H10": {"Vzz_1e21_V_per_m2": 2.88, "asymmetry": 0.09, "isotope": "2H", "quadrupole_coupling_size_MHz": 0.199, "highest_NQR_line_MHz": 0.154}, "H11": {"Vzz_1e21_V_per_m2": 2.83, "asymmetry": 0.04, "isotope": "2H", "quadrupole_coupling_size_MHz": 0.195, "highest_NQR_line_MHz": 0.149}, "H12": {"Vzz_1e21_V_per_m2": 2.62, "asymmetry": 0.07, "isotope": "2H", "quadrupole_coupling_size_MHz": 0.181, "highest_NQR_line_MHz": 0.139}, "H13": {"Vzz_1e21_V_per_m2": 2.71, "asymmetry": 0.07, "isotope": "2H", "quadrupole_coupling_size_MHz": 0.187, "highest_NQR_line_MHz": 0.144}, "H14": {"Vzz_1e21_V_per_m2": 2.68, "asymmetry": 0.06, "isotope": "2H", "quadrupole_coupling_size_MHz": 0.185, "highest_NQR_line_MHz": 0.142}, "H15": {"Vzz_1e21_V_per_m2": 2.88, "asymmetry": 0.06, "isotope": "2H", "quadrupole_coupling_size_MHz": 0.199, "highest_NQR_line_MHz": 0.153}, "H16": {"Vzz_1e21_V_per_m2": 2.34, "asymmetry": 0.26, "isotope": "2H", "quadrupole_coupling_size_MHz": 0.162, "highest_NQR_line_MHz": 0.132}, "O1": {"Vzz_1e21_V_per_m2": 11.5, "asymmetry": 0.18, "isotope": "17O", "quadrupole_coupling_size_MHz": 7.12, "highest_NQR_line_MHz": 2.12}, "O2": {"Vzz_1e21_V_per_m2": -18.5, "asymmetry": 0.86, "isotope": "17O", "quadrupole_coupling_size_MHz": 11.5, "highest_NQR_line_MHz": 3.11}, "O3": {"Vzz_1e21_V_per_m2": 12.1, "asymmetry": 0.13, "isotope": "17O", "quadrupole_coupling_size_MHz": 7.47, "highest_NQR_line_MHz": 2.23}, "N1": {"Vzz_1e21_V_per_m2": -7.73, "asymmetry": 0.31, "Vzz_axis": "at 89° to the line to its nearest atom, an H", "isotope": "14N", "quadrupole_coupling_size_MHz": 3.82, "highest_NQR_line_MHz": 3.16}, "N2": {"Vzz_1e21_V_per_m2": -8.43, "asymmetry": 0.08, "Vzz_axis": "at 60° to its shortest bond (to C)", "isotope": "14N", "quadrupole_coupling_size_MHz": 4.16, "highest_NQR_line_MHz": 3.21}, "N3": {"Vzz_1e21_V_per_m2": -7.32, "asymmetry": 0.12, "Vzz_axis": "at 55° to its shortest bond (to C)", "isotope": "14N", "quadrupole_coupling_size_MHz": 3.62, "highest_NQR_line_MHz": 2.82}, "N4": {"Vzz_1e21_V_per_m2": -8.3, "asymmetry": 0.5, "Vzz_axis": "at 80° to the line to its nearest atom, an H", "isotope": "14N", "quadrupole_coupling_size_MHz": 4.1, "highest_NQR_line_MHz": 3.59}, "S": {"Vzz_1e21_V_per_m2": 6.27, "asymmetry": 0.28, "isotope": "33S", "quadrupole_coupling_size_MHz": 10.5, "highest_NQR_line_MHz": 5.33}}}, "structure": {"cell": {"a": 7.655, "b": 8.003, "c": 12.461, "alpha": 91.64, "beta": 95.03, "gamma": 104.96}, "sites": [["C", "2i", 0.0021, 0.2656, 0.3509], ["C", "2i", 0.0453, 0.7376, 0.9772], ["C", "2i", 0.0673, 0.7249, 0.0886], ["C", "2i", 0.0784, 0.9068, 0.6892], ["C", "2i", 0.0907, 0.6089, 0.6619], ["C", "2i", 0.1295, 0.3186, 0.0736], ["C", "2i", 0.2385, 0.3853, 0.9122], ["C", "2i", 0.2495, 0.7745, 0.1514], ["C", "2i", 0.2567, 0.9475, 0.742], ["C", "2i", 0.2674, 0.6522, 0.7137], ["C", "2i", 0.3495, 0.8221, 0.7535], ["C", "2i", 0.3934, 0.8417, 0.4532], ["C", "2i", 0.4216, 0.1378, 0.4868], ["H", "2i", 0.0289, 0.4769, 0.6312], ["H", "2i", 0.051, 0.1534, 0.7044], ["H", "2i", 0.1418, -0.0041, 0.3561], ["H", "2i", 0.1384, 0.2988, 0.3916], ["H", "2i", 0.1594, 0.787, 0.9313], ["H", "2i", 0.1571, 0.3159, 0.1603], ["H", "2i", 0.2584, 0.8823, 0.2094], ["H", "2i", 0.2696, 0.6659, 0.1979], ["H", "2i", 0.287, 0.8054, 0.5084], ["H", "2i", 0.3211, 0.0803, 0.7704], ["H", "2i", 0.358, 0.811, 0.0987], ["H", "2i", 0.3167, 0.1113, 0.543], ["H", "2i", 0.3699, 0.7424, 0.3878], ["H", "2i", 0.4174, 0.2552, 0.4454], ["H", "2i", 0.4877, 0.8551, 0.7916], ["H", "2i", 0.5108, 0.5085, 0.9046], ["O", "2i", 0.2937, 0.3451, 0.6631], ["O", "2i", 0.3832, -0.0003, 0.4054], ["O", "2i", 0.4226, 0.427, 0.2799], ["N", "2i", 0.0112, 0.9696, 0.3227], ["N", "2i", 0.0763, 0.3348, 0.8557], ["N", "2i", 0.2731, 0.3824, 0.0196], ["N", "2i", 0.3896, 0.4473, 0.8583], ["S", "2i", 0.387, 0.4972, 0.7295]], "relaxed_in": "r²SCAN+rVV10", "starting_structure": "a measured one from the Crystallography Open Database"}, "ground_state": {"method": "r²SCAN+rVV10", "program": "dft", "energy_above_hull_meV_per_atom": 222, "magnetic_order": "none"}, "notes_on_the_results": {"notes": ["By Löwdin's projections, N1's p orbital along the axis of Vzz holds 1.68 electrons, and the two across it 1.29 each on average; N2's p orbital along the axis of Vzz holds 1.60 electrons, and the two across it 1.18 each on average; N4's p orbital along the axis of Vzz holds 1.69 electrons, and the two across it 1.27 each on average. These counts move charge from anions to cations, so they compare only between sites with like neighbours, and to about 0.03 electron. In our tests such counts followed large changes of a gradient, but not always those of about 10%.", "Where the asymmetry is near 1, Vzz's sign and axis say little."]}, "run_times": {"this_property": ["r²SCAN+rVV10 single point with electric field gradients (74 atoms, 60 k-points): 41 s on 16 vCPUs (Intel Xeon).", "r²SCAN+rVV10 single point (74 atoms, 60 k-points): 61 s on 16 vCPUs (Intel Xeon).", "Together these used 27 vCPU-minutes."]}}